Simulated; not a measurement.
{"formula": "HgO", "space_group": "Pnma", "property": "infrared spectrum", "method": {"name": "r²SCAN+rVV10, from the harmonic vibrations at Γ and the Born charges, with the response to a field in r²SCAN", "program": "dft", "known_error": "In our tests of r²SCAN on 200 measured infrared and Raman lines of 41 crystals, half of the frequencies were within 1.6% and nine in ten within 7%, soft ones worst, but no intensity was compared with a measurement."}, "notes": ["The lines are at their harmonic, transverse frequencies. Stability away from Γ wasn't calculated. Only some are described one by one, mostly the strongest. Intensities are areas, averaged over directions and for a mole of the formula as it's written. A relative one has the largest as 100, and is null where symmetry forbids the line. Brackets give the direction of the field that is absorbed. Only the main shares of the kinetic energy are given. A line with no motion named may still stretch bonds.", "The values leave out spin–orbit coupling.", "The remaining notes are on the crystal's structure and ground state.", "The gap in r²SCAN+rVV10 is typically 20 to 30% too narrow, by our tests."], "values": {"infrared_active_lines": 7, "strongest_line_cm-1": 578, "its_intensity_km_per_mol": 467, "total_intensity_km_per_mol": 838, "highest_polar_longitudinal_frequency_cm-1": 664, "lines": [{"frequency_cm-1": 37, "symmetry": "Ag", "relative_intensity": null, "raman_active": true, "kinetic_energy": "Hg 95%"}, {"frequency_cm-1": 148, "symmetry": "B1u (∥ c)", "relative_intensity": 2, "raman_active": false, "kinetic_energy": "Hg 93%"}, {"frequency_cm-1": 168, "symmetry": "B2u (∥ b)", "relative_intensity": 37, "raman_active": false, "kinetic_energy": "O 93%"}, {"frequency_cm-1": 480, "symmetry": "B1u (∥ c)", "relative_intensity": 39, "raman_active": false, "kinetic_energy": "O 85%", "motion": "stretches Hg–O"}, {"frequency_cm-1": 578, "symmetry": "B3u (∥ a)", "relative_intensity": 100, "raman_active": false, "kinetic_energy": "O 90%", "motion": "stretches Hg–O"}, {"frequency_cm-1": 588, "symmetry": "Ag", "relative_intensity": null, "raman_active": true, "kinetic_energy": "O 90%", "motion": "stretches Hg–O"}], "all_absorbing_lines_cm-1": [62, 148, 168, 389, 480, 559, 578], "their_relative_intensities": [1, 2, 37, 0, 39, 0, 100]}, "structure": {"cell": {"a": 6.642, "b": 5.483, "c": 3.519}, "sites": [["Hg", "4c", 0.1143, 0.25, 0.2491], ["O", "4c", 0.3634, 0.25, 0.5858]], "relaxed_in": "r²SCAN+rVV10", "starting_structure": "a measured one from the Crystallography Open Database"}, "ground_state": {"method": "r²SCAN+rVV10", "program": "dft", "energy_above_hull_meV_per_atom": 0, "magnetic_order": "none"}, "notes_on_the_results": {"notes": ["By symmetry, the optical modes are 4Ag + 2B1g + 4B2g + 2B3g, seen in Raman spectra alone; 3B1u + B2u + 3B3u, seen in infrared spectra alone; and 2Au, seen in neither.", "The Born charges, as means over directions and each element's atoms, are 2.00 for Hg and −2.00 for O."]}, "run_times": {"this_property": ["r²SCAN+rVV10 finite-difference Γ-point phonons with their ground state (8 atoms, 120 k-points): 49 s on 16 vCPUs (AMD EPYC).", "r²SCAN DFPT permittivity and Born charges with their ground state (8 atoms, 120 k-points, 480-point k-mesh for the field's response in a reduced basis): 67 s on 16 vCPUs (AMD EPYC).", "Together these used 31 vCPU-minutes."]}}